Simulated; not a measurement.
{"formula": "Ag2CdSiSe2S2", "space_group": "C2", "property": "point defect", "of": {"defect": "Li on Cd's site"}, "method": {"name": "r²SCAN supercell at one k-point, searched from several starting structures in PBEsol, corrected for its size, and set against HSE06's band edges", "program": "VASP 6.6.1, with our DFT code for the band edges and the permittivity, and pydefect 0.10.1 for the correction", "known_error": "Twenty-four acceptors' levels were 0.26 eV from measured ones on average, and mostly too deep; formation energies were 0.5 eV off for Schottky and Frenkel pairs, nearly all in halides, and a like calculation of neutral oxygen vacancies was 0.8 eV off."}, "notes": ["Charges from +1 to −1 were calculated, in a supercell of 48 atoms whose images lie 10.8 Å apart. There, at one mean-value k-point, away from Γ, VASP relaxed eight defect structures with PBEsol, and then, with r²SCAN, the best at each charge that the defect held. A relaxation stops, often at its first step in the second functional, once it is predicted to gain under 4 meV more in the first or 8 meV in the second, and that gain is counted. One that runs out of steps may have up to 50 meV left. The size correction (after Kumagai and Oba) uses a static permittivity of 8.7 to 10.2 by axis.", "Only the nearest neighbours are listed, so longer bonds may be left out.", "The remaining notes are on the crystal's structure and ground state.", "r²SCAN puts Cu's and Ag's filled d levels too high, so such a compound's gap is typically 0.6 to 1.1 eV too narrow, and can close."], "caution": "Some of these results are doubtful; see the notes after them.", "values": {"host_band_gap_eV": 1.72, "stable_charges": [0, -1], "transition_levels": [{"charges": "0/-1", "above_valence_band_eV": 0.15, "below_conduction_band_eV": 1.57, "kind": "shallow acceptor"}], "formation_energy_with_fermi_level_at_valence_band_top_eV": {"0": 0.82, "-1": 0.97}, "formation_energy_with_fermi_level_in_mid_gap_eV": 0.11, "growth_for_these_energies": {"favours_the_defect": "most", "chemical_potentials_from_elements_at_0_K_eV": {"Li": -2.47, "Cd": -1.5}, "in_equilibrium_with": ["the phases into which the crystal would decompose, in its place", "solid CdSe from the Materials Project", "solid SiS₂ from the Materials Project", "solid Ag₈SiSe₆ from Alexandria", "solid Ag₂CdSiS₄ (structure by analogy)", "solid AgSe₂ (structure by analogy)", "solid Li₂CdSiS₄ from Alexandria"]}}, "structure": {"cell": {"a": 13.061, "b": 5.675, "c": 5.685, "beta": 115.06}, "sites": [["Ag", "4c", 0.2498, 0, 0.2875], ["Cd", "2a", 0, 0.5184, 0], ["Si", "2b", 0, 0.0255, 0.5], ["Se", "4c", 0.1207, 0.7959, 0.8344], ["S", "4c", 0.1065, 0.2337, 0.3819]], "relaxed_in": "r²SCAN", "starting_structure": "a calculated one from the Open Quantum Materials Database"}, "ground_state": {"method": "r²SCAN", "program": "our DFT code", "energy_above_hull_meV_per_atom": 33, "magnetic_order": "none"}, "notes_on_the_results": {"notes": ["Aligned by the mean electrostatic potential, HSE06's valence-band top lies 0.44 eV below r²SCAN's, and its conduction-band bottom 0.20 eV above r²SCAN's, whose gap is 1.08 eV with the supercell's settings. Unless it is said below, a deep level stays put while those edges move, so its depth changes by that edge's shift.", "The level (0/−1) is shallow: no deeper state of its hole was found by a search that began in PBEsol, and a hydrogen-like model with a calculated band mass of 1 free-electron masses binds it by roughly 0.15 eV.", "At a charge of −1, it has 2 S at 2.51 Å and 2 Se at 2.63 Å, where Cd had 2 S at 2.59 Å and 2 Se at 2.67 Å.", "These energies put the crystal 33 meV per atom above its competing phases of other formulas, so it is taken as level with them, which narrows the chemical potentials' range or fixes them.", "With the Fermi level at the valence-band top, the formation energy is 1.25 eV at a charge of +1. By these runs that charge is never stable, and in a larger cell the defect may not keep it.", "With the Fermi level less than 0.74 eV below the conduction-band bottom its energy is below zero, so it would form until it had pushed the Fermi level back."]}, "run_times": {"this_property": ["Our DFT code, r²SCAN single point (8 atoms, 48 k-points): 9 s on 4 vCPUs (Intel Xeon 6975P-C).", "Our DFT code, HSE06 single point with band energies (8 atoms, 75 k-points, bands at 2 k-points): 75 s on 16 vCPUs (AMD EPYC).", "Our DFT code, r²SCAN single point with band energies (8 atoms, 5×5×5 k-mesh, bands at 4 k-points): 21 s on 4 vCPUs (AMD EPYC).", "Our DFT code, r²SCAN DFPT Γ-point phonons, permittivity and Born charges with their ground state (8 atoms, 128 k-points, further k-points of its own for the field's response): 4.7 min on 16 vCPUs (Intel Xeon).", "pydefect, finite-size charge corrections, 8 runs: 3 s each on 4 vCPUs (AMD EPYC), summing to 24 s.", "Its runs, timed or not, include those on the perfect crystal, and any on an element, but not those behind its hull of competing phases."]}}